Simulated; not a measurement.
{"formula": "SrMoO3", "space_group": "Pm-3m", "property": "surface energy and work function", "of": {"face": "(2 1 0)", "terminations": ["MoO1.5 (out of MoO2), with SrO at 0.89 Å beneath it as cut", "0.5 O (out of MoO2), with SrO at 0.89 Å beneath it as cut"]}, "method": {"name": "r²SCAN on a slab", "program": "dft", "known_error": "In our r²SCAN tests on four faces of Fe and Ni, work functions were 0.25 to 1.0 eV too low, and Fe's mean surface energy matched measurement; other magnets' are untested."}, "notes": ["The surface stress is rough: in our test on one face of a metal, it went from 0.8 to 1.9 N/m with the mesh and the thickness.", "The moments are sizes, for each element's outermost atoms, however deep those lie. Each is within a sphere whose radius is about 0.4 of its atom's shortest bond, so a change in that bond at the face changes the value by that alone.", "The cut shares one plane's atoms unevenly between the two sides, and a face that ends in a whole plane can have very different values.", "The cut breaks 27.9 Sr–O (2.81 to 2.83 Å) and 8.4 Mo–O (1.97 to 2.00 Å) bonds per nm², for the two new faces together.", "The slab's two sides differ, so its energy and stress are their means, and any pair of numbers is in the order of the terminations.", "In r²SCAN+U (U = 2.7 eV on Mo) the crystal is a metal. Here it's relaxed and cut without the U, since our slabs can't be started from the orbitals that it fills with one. The slab's d or f electrons may still have settled in other orbitals than the crystal's, which isn't checked directly.", "The slab's atoms weren't shaken in DFT, so any distortion that orders the orbitals at the face may have been missed. In our tests with a U on six faces whose ions have a choice of orbitals, shaking lowered two surface energies, by 12 and 23%.", "The slab is bare and stoichiometric. A learned potential (PET-OMat) chose its cut and starting positions, from which r²SCAN relaxed it, with its middle held. A reconstruction may have been missed, and no other thickness was tried.", "The remaining notes are on the crystal's structure and ground state.", "Without a U, r²SCAN can turn an insulating oxide or halide with moments into a metal.", "r²SCAN can give a metal moments that are too large, or that the real one lacks, and can choose the wrong order."], "caution": "Some of these results are doubtful; see the notes after them.", "structure": {"cell": {"a": 3.986}, "sites": [["Sr", "1a", 0, 0, 0], ["Mo", "1b", 0.5, 0.5, 0.5], ["O", "3c", 0, 0.5, 0.5]], "relaxed_in": "r²SCAN", "starting_structure": "a calculated one from the Materials Project", "slab": {"atoms": 60, "thickness_A": 10.6, "surface_cell": {"a": 8.01, "b": 8.93, "gamma": 90.0}}}, "values": {"mean_surface_energy_J_per_m2": 1.52, "work_function_eV": [3.24, 3.06], "mean_tensile_surface_stress_averaged_over_directions_N_per_m": 0.6, "outer_atoms_move_out_from_slab_middle_A": [{"O": -0.21, "Mo": -0.26}, {"O": -0.31}], "moment_within_spheres_of_topmost_atoms_μB": [{"Mo": {"least": 0.58, "greatest": 1}}, {"Mo": 0.4}], "their_moment_within_spheres_in_the_crystal_μB": [{"Mo": 0.78}, {"Mo": 0.78}]}, "ground_state": {"method": "r²SCAN", "program": "dft", "energy_above_hull_meV_per_atom": 0, "magnetic_order": "antiferromagnetic"}, "notes_on_the_results": {"notes": ["The final run leaves forces of up to 0.32 eV/Å, so the slab isn't fully relaxed.", "Relaxed in the learned potential, the crystal itself gains a little by distorting, which may have lowered this surface energy by up to 0.07 J/m².", "The slab was started in the crystal's magnetic order, and no other was tried, but the spins of some Mo atoms near a face turned over.", "Another cut of this face gives 1.55 J/m², as the mean of its two sides.", "Another cut of this face gives 1.57 J/m².", "The remaining notes are on the crystal's structure and ground state.", "In its magnetic order, a distortion strains the crystal by up to 1.0%, which is averaged out in the structure that is given."]}, "run_times": {"this_property": ["The learned potential PET-OMat, first guess at the structure, which DFT may not use (10 atoms): 7 s on 4 vCPUs (Intel Xeon).", "The learned potential PET-OMat, screening and relaxations of candidate slabs, 4 runs (at most 96 atoms): from 41 s (1 face) to 4.5 min (7 faces) on 16 vCPUs, summing to 8.1 min.", "r²SCAN relaxation in a fixed cell, 6 runs (spin-polarised, cell with vacuum): from 20 min (50 atoms, 30 k-points, 11 steps) to 71 min (50 atoms, 28 k-points, 28 steps) on 16 vCPUs (AMD EPYC), summing to 4.2 h.", "r²SCAN relaxation in a fixed cell (50 atoms, 30 k-points, spin-polarised, cell with vacuum, 13 steps): 50 min on 32 vCPUs (AMD EPYC).", "r²SCAN single point, 9 runs (spin-polarised): from 71 s (10 atoms, 1,820 k-points) to 14 min (60 atoms, 49 k-points, cell with vacuum) on 16 vCPUs, summing to 70 min.", "r²SCAN single point (50 atoms, 60 k-points, spin-polarised, cell with vacuum): 23 min on 32 vCPUs (AMD EPYC).", "r²SCAN relaxation in a fixed cell, with its SCF unconverged (50 atoms, 30 k-points, spin-polarised, cell with vacuum, 4 steps): 19 min on 16 vCPUs (AMD EPYC).", "Together these used 132 vCPU-hours.", "These runs were for 7 cuts of its faces together."]}}